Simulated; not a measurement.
{"formula": "V7Ga", "space_group": "I4/mmm", "property": "orbital make-up of the electronic states", "method": {"name": "r²SCAN, with Löwdin's projections of the states", "program": "our DFT code", "known_error": "In our tests on 61 crystals, our DFT code and VASP agreed within 0.05 eV on a centre and 1 point on a share nine times in ten, but another choice of orbitals often changes a share by 10 to 60% of itself, and typically moves a centre by 0.1 eV, or by 0.3 for an early metal's d and 0.7 for a metal's p."}, "notes": ["Our DFT code projects the states on free atoms' orbitals, made orthogonal by Löwdin's method, and our own script averages over energy, so counts and shares are approximate.", "A shell's centre is the mean energy of the middle 80% of its filled states, over all its element's atoms, and its marks are the means around their 10% and 90% points. Its count includes its share of the bonds, so a formally empty shell has one too.", "Energies are from the Fermi level, and states are counted down to −17 eV. A shell may have gaps between its marks, so its centre is a mean and needn't be a level. Weight in a distant band can pull a mark far out, and the centre too.", "Densities of states are of both spins, and are converged to about 5%, except beside narrow peaks and in dips. Those at the Fermi level are averaged over about 0.1 eV, so beside a steep edge they take in its tail.", "The rest of the states lies in shells that aren't named, such as most elements' outer s, or in no orbital, as between the atoms. Most metals' empty p shells aren't projected on, so their neighbours' counts and shares take in part of that weight.", "The remaining notes are on the crystal's structure and ground state.", "r²SCAN can give a metal moments that are too large, or that the real one lacks, and can choose the wrong order."], "values": {"filled_shells": {"V 3d": {"electrons_per_atom": 3.9, "centre_eV": -1.56, "lower_mark_eV": -3.1, "upper_mark_eV": -0.4}, "Ga 4s": {"electrons_per_atom": 1.2, "centre_eV": -7.18, "lower_mark_eV": -8.3, "upper_mark_eV": -3.7}, "Ga 4p": {"electrons_per_atom": 2.8, "centre_eV": -2.84, "lower_mark_eV": -4.8, "upper_mark_eV": -0.7}}, "states_at_the_fermi_level_per_eV_per_atom": 0.78, "mean_states_per_eV_per_atom_in_ranges_from_the_fermi_level": {"−1.5 to 0 eV": 1.39, "−0.3 to 0 eV": 1.05, "0 to 0.3 eV": 1.17, "0 to 1.5 eV": 0.87}, "shares_at_the_fermi_level_percent": {"V 3d": 87, "Ga 4p": 4, "the rest": 8}, "states_at_the_fermi_level_per_eV_per_atom_of_its_element": {"V 3d": 0.78, "Ga 4s": 0.019, "Ga 4p": 0.24}}, "structure": {"cell": {"a": 4.246, "c": 12.129}, "sites": [["V", "2a", 0, 0, 0], ["V", "4e", 0, 0, 0.2471], ["V", "8g", 0, 0.5, 0.1309], ["Ga", "2b", 0, 0, 0.5]], "relaxed_in": "r²SCAN", "starting_structure": "a calculated one from the Alexandria database"}, "ground_state": {"method": "r²SCAN", "program": "our DFT code", "energy_above_hull_meV_per_atom": 40, "magnetic_order": "antiferromagnetic"}, "notes_on_the_results": {"notes": ["Within 1.5 eV of the Fermi level the density of states, per eV and atom and averaged over about 0.1 eV, is highest (1.79) at −1.25 eV. It stays above half of that from −1.98 to −0.12 eV, which reaches beyond those 1.5 eV. Within 1.5 eV of the Fermi level it is lowest (0.50) at the upper end of that range.", "The remaining notes are on the crystal's structure and ground state.", "The crystal lies 40 meV per atom above another structure of this formula, one from our own calculations in space group F4_132."]}, "run_times": {"this_property": ["Our DFT code, r²SCAN single point with density of states (8 atoms, 9×9×9 k-mesh, 16×16×16 k-mesh for the density of states, spin-polarised): 71 s on 16 vCPUs (AMD EPYC)."]}}